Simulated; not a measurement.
{"material": "amorphous Ge₂₇Te₃₈Se₃₅", "nominal_atomic_percent": {"Ge": 27.0, "Se": 35.0, "Te": 38.0}, "how_its_cells_were_made": "A learned potential (a NEP) cooled 6 melts of about 100 atoms (starting temperature 1200 K) at 0.7 K/ps, under 0.3 GPa, and another, PET-MAD, annealed them. VASP, in r²SCAN+rVV10 without spin, then relaxed each glass's atoms and volume at 0 K. The melts were cooled under a load, which was chosen to bring six trial glasses near their measured densities. So fast a quench leaves more disorder than a real glass has, and the composition may really crystallise or unmix.", "cell": "Number 2 of 6. One cell's values scatter about the glass's.", "atoms_in_the_cell": {"Ge": 27, "Se": 35, "Te": 38}, "structure": {"method": "A learned potential's quench, last relaxed in r²SCAN+rVV10 by our DFT code.", "cubic_cell_side_angstrom": 14.911, "positions_angstrom": {"Ge": [[10.27, 13.86, 9.36], [12.63, 9.65, 3.46], [13.05, 14.07, 12.82], [7.29, 4.21, 10.81], [0.8, 6.62, 13.94], [13.49, 12.38, 9.53], [10.47, 8.17, 6.02], [4.82, 10.01, 7.97], [9.78, 14.24, 11.74], [1.19, 8.74, 2.46], [2.76, 8.7, 11.36], [10.99, 12.6, 2.81], [10.5, 5.55, 8.71], [6.89, 8.26, 5.23], [1.07, 11.84, 12.03], [5.09, 0.21, 1.34], [7.0, 0.39, 9.78], [6.12, 9.89, 11.78], [1.92, 4.29, 8.75], [5.05, 2.96, 7.62], [4.17, 7.58, 1.61], [2.94, 3.73, 12.61], [13.86, 4.12, 8.13], [7.57, 4.63, 6.45], [2.17, 12.03, 8.55], [8.85, 0.05, 2.38], [9.77, 0.53, 6.15]], "Se": [[10.86, 14.36, 1.17], [8.5, 2.25, 9.78], [5.85, 11.23, 9.85], [11.76, 7.39, 7.87], [11.13, 12.68, 12.9], [9.85, 4.19, 6.88], [3.06, 3.89, 6.68], [4.94, 7.82, 11.5], [12.19, 4.29, 9.8], [6.62, 2.47, 5.94], [14.29, 10.61, 10.9], [7.32, 14.56, 0.62], [0.41, 6.01, 8.18], [8.95, 13.16, 3.98], [11.28, 11.75, 8.97], [11.96, 14.31, 6.33], [2.4, 13.22, 10.61], [3.3, 9.75, 2.22], [12.89, 7.34, 3.28], [11.15, 10.5, 1.75], [12.57, 1.28, 13.74], [11.6, 10.23, 5.53], [0.43, 2.48, 9.09], [4.66, 8.09, 6.09], [13.67, 14.51, 10.57], [9.07, 5.96, 10.54], [0.92, 7.27, 11.62], [12.92, 12.99, 4.03], [4.91, 2.37, 2.3], [3.95, 12.17, 7.05], [14.81, 10.57, 3.31], [2.55, 10.31, 13.11], [14.91, 8.4, 0.41], [8.35, 8.55, 7.09], [3.48, 4.78, 10.45]], "Te": [[12.76, 0.83, 2.95], [7.09, 3.51, 1.34], [8.51, 9.26, 12.58], [3.14, 5.61, 14.55], [5.35, 11.08, 13.98], [8.14, 11.4, 14.33], [7.34, 5.91, 4.16], [0.08, 12.97, 14.14], [6.82, 7.93, 1.39], [12.07, 7.49, 12.92], [13.61, 5.22, 13.11], [10.45, 6.67, 3.84], [6.06, 5.22, 8.54], [5.08, 2.22, 13.02], [1.77, 14.15, 2.98], [7.25, 13.77, 11.95], [3.86, 14.87, 13.94], [9.21, 4.94, 14.44], [2.28, 9.39, 8.85], [12.34, 3.5, 2.11], [13.16, 3.68, 5.59], [6.6, 5.72, 13.88], [14.87, 12.56, 7.34], [7.23, 9.95, 3.33], [8.12, 13.74, 7.87], [1.11, 1.94, 0.36], [8.96, 2.45, 3.26], [14.45, 1.24, 5.45], [0.12, 4.08, 1.71], [3.95, 6.28, 4.03], [4.53, 0.93, 9.1], [0.71, 2.4, 12.55], [10.53, 1.79, 12.17], [2.23, 1.49, 4.6], [10.55, 7.23, 0.3], [11.42, 1.05, 8.31], [1.28, 6.83, 4.26], [4.35, 13.27, 3.01]]}}, "density": {"method": "The volume that VASP's r²SCAN+rVV10 gave after the learned potential's quench.", "known_error": "It was about 4% under the measured density in 32 chalcogenide glasses and films.", "g_per_cm3": 4.8}, "thermal_conductivity": {"method": "Calculated by the harmonic theory of Allen and Feldman, in r²SCAN+rVV10 without spin, by our plane-wave PAW DFT code. That relaxed the cell's atoms again at its volume, to 0.003 eV/Å, and found its force constants by perturbation theory, at 300 eV and Γ. They were interpolated to 4×4×4 wavevectors, with the long-ranged forces of the Born charges. A mode's diffusivity sums its couplings to the others by the heat flux, and we gave that sum's delta function a Gaussian's standard deviation of 0.34 meV, which is four spacings of the lower half of the modes. The modes have Bose–Einstein statistics, and the structure is frozen at every temperature. Anharmonicity, the long free paths of sound waves, any electrons' heat and a film's interfaces are left out.", "known_error": "It usually reads low, and it failed its check on changes. For about 35 chalcogenide glasses and films at room temperature, it gave a median of about 0.75 of the measured value, and 0.6 to 1.15 for eight in ten. Most bulk selenides read about 0.7, as did Ge₂Sb₂Te₅, the best-measured film, while one laboratory's films and two Te-rich glasses mostly read high. It followed the changes among bulk Ge–Ga–Se glasses, but among like tellurides it did worse than assuming none. Other temperatures are unchecked, and many such glasses soften or crystallise below 600 K.", "at_300_k_w_per_m_k": 0.121, "along_x_y_and_z_at_300_k_w_per_m_k": [0.153, 0.0973, 0.112], "by_temperature_w_per_m_k": {"100 K": 0.112, "150 K": 0.117, "200 K": 0.119, "250 K": 0.12, "300 K": 0.121, "400 K": 0.122, "500 K": 0.122, "600 K": 0.122}}, "dielectric_response": {"method": "Perturbation theory in r²SCAN+rVV10 by our DFT code, on one shifted k-point, with the ions' part from the harmonic modes at Γ. One soft mode can dominate that part in a cell.", "known_error": "These weren't checked against measurements, and defect levels in a quenched cell's gap can inflate them. In 99 chalcogenide cells the electronic constant was a median 6% above that of a method in VASP, and the static one 9%. In this cell, the program warned that the k-points may be too few for this response.", "electronic_dielectric_constant": 10.1, "static_dielectric_constant": 20.4, "mean_born_charges_e": {"Ge": 2.25, "Se": -1.52, "Te": -0.2}}, "run_times": ["r²SCAN+rVV10 relaxation, perturbation theory with a field and Allen–Feldman sums in our DFT code (100 atoms): 2,816 s on 16 vCPUs (AMD EPYC)."]}